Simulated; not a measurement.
{"film": "amorphous In–Ga–Zn oxide (In:Ga:Zn = 5:1:3)", "defect": "one added Cl", "series": "Added Cl atoms in amorphous In–Ga–Zn oxide (In:Ga:Zn = 5:1:3), from site to site", "method": "Plane-wave PAW DFT in our DFT code, at the one k-point (¼, ¼, ¼) and at the film's own fixed lattice. r²SCAN found the structures, with the middle of a smooth cutoff at 330 eV in the searches and then at 540 eV. HSE06, DD-PBE0 and HISS are single points at those structures, at 510 eV. DD-PBE0 has 1/ε∞ = 0.255 of exact exchange, by the film's calculated ε∞, and HISS is a double range-separated hybrid. An even number of electrons was relaxed without spin, and then tested for a lower magnetic state in r²SCAN, but not in the hybrids. \"HSE06, relaxed\" is no single point, but has each structure converged again in HSE06. At each charge DFT relaxed starting structures about the site. Where a first round of those gave a form of the wanted sort, with an even number of electrons, a learned potential proposed more. The lowest form of that sort was taken, which needn't be the lowest in the cell. Where hops were searched, it then settled, step by step, into any lower minimum that it reaches with its charge kept, either over less than 0.2 eV or, if that minimum is no hop away, by a way no higher than its lowest hop. The film wasn't annealed about it. Only the ion Cl⁻ was searched, between the film's atoms or in the place of an O that it pushes out. The first starts lay within about 3.5 Å of the chosen O, and were followed wherever they relaxed to. A formation energy has the Fermi level at the same method's conduction edge, counts Cl from ½Cl₂ at rest, and has Kumagai and Oba's correction for a charge's images. The edges are from a 2×2×2 mesh through Γ. Electrons that spread over more than a quarter of the atoms are the band's, and give no value. Atoms' charges and spins, lengths and harmonic wavenumbers are r²SCAN's, the last with all but the defect's own atoms held. A free energy adds the ideal gases, those atoms' modes and an O₂'s spin states, less the chosen O's three modes for each O of the film that those atoms include or replace, and no other change in the film's vibrations or edges. To see whether the glass itself had relaxed, each of r²SCAN's forms was undone and relaxed, which can miss a gain. A form one hop away wasn't, and may include one. It's the end of a hop that was recorded, and others may end lower. In, Ga and Zn count as bonded to O, F or N within 2.65, 2.35 and 2.5 Å, and to Cl within 0.35 more. Two anions are bonded within 2.1 Å, or 2.3 with Cl. A metal's count of O leaves out an added O₂. Its bond to O is broken or made if it passes that length by 0.15 Å on both sides. Coordinates are in Å from the middle of the defect's anions, or from the O that has most of a lone hole, as are a form's distances to the chosen site and to other forms. The film's change leaves out any atom that is added or taken out, with its bonds.", "film's_making": "The film is modelled by 6 cubic, periodic and stoichiometric cells of 168 atoms, with no surface and no hydrogen of their own. A learned potential cooled each from a melt, at 10 K/ps from 1,900 to 700 K, at no pressure. 2 more of this film's cells were dropped for beginning to crystallise. r²SCAN relaxed the cells to zero pressure, though a cube keeps a shear stress of about 1 GPa, and aged them: it put a vacancy (neutral, and +2) or a proton at each O, or a hydride beside each metal atom, relaxed, undid that and relaxed again, and kept any form that was over 0.04 eV lower with no O–O or metal–metal bond. A wider search can still find lower ones. A sputtered or ALD film isn't made so, and its structure may differ.", "known_errors": "At 30 sites of ten such defects in three compositions, r²SCAN's search was repeated with up to twice the starts and other random shakes. Of their 55 forms, 51 kept their energy within 0.05 eV. The other four differed by 0.3 to 0.5 eV (20 to 35% of r²SCAN's mean gap), two each way, so a search can miss a lower form. In cells four times as large, relaxed again in r²SCAN at the lower cutoff and with no new search, 55 formation energies moved by 0.13 eV, and 39 levels by 0.12 (root mean squares; both about 9% of that gap). Those of charged added O, of two holes and of two trapped electrons moved by up to 0.5. At the same structures, 16 r²SCAN levels differed in VASP by 0.04 eV, and 47 formation energies by 0.08 (root mean squares; 3 and 6% of that gap).", "lab_check": "No energy or level of this defect in an amorphous film was compared with a measurement, so those and their trends with composition are unchecked. In crystals, the enthalpies of making ZnCl₂, GaCl₃ and InCl₃ from their metals' oxides and Cl₂, with O₂ given off, were compared with measured ones, at 298 K and with r²SCAN's harmonic modes. HSE06's were 0.06 eV off for each Cl (a root mean square; 25% of these small enthalpies), within our bar of 0.2 eV, r²SCAN's 28%, DD-PBE0's 24% and HISS's 9%. HSE06's changes between metals were off by 12% of the measured changes, within our bar of 50%. None has dispersion, which would lower these open crystals, so errors may cancel there. HSE06's gap of amorphous InGaZnO₄ is 21% under measured ones, and DD-PBE0's and HISS's are 8 to 9% over.", "cell": {"atoms": "In40 Ga8 Zn24 O96", "side_Å": 12.97, "film's_density_g/cm³": 6.31}, "site": "cell 2, site 94, an O that was chosen at random, apart from its cell's others", "cell's_gap_eV": {"r²SCAN": 1.18, "HSE06": 2.23, "DD-PBE0": 2.97, "HISS": 3.12, "HSE06, relaxed": 2.28}, "calculated_static_permittivity_in_the_correction": 14.3, "charges": [{"charge": "−1", "starting_structures": "54", "it_is": "a chloride ion", "its_anions": [{"atom": "Cl", "its_metals_(and_how_many_O_each_has)": "Zn at 2.24 Å (3 O), Zn at 2.62 Å (5 O), In at 2.64 Å (5 O)", "Bader_charge_e": -0.65}], "from_the_chosen_site_Å": 5.7, "film's_change": {"furthest_move": "O by 2.40 Å", "move_over_0.5_Å": "6 O, 3 In and 5 Zn", "bonds_broken": "4 In–O and 9 Zn–O", "bonds_made": "5 In–O and 7 Zn–O"}, "atoms_within_3.5_Å_xyz": "Cl 0.00 0.00 0.00; Zn 1.53 -0.50 1.56; Zn -2.28 -1.09 -0.71; In 1.11 2.16 -1.03; O -0.75 1.02 2.54; O 1.86 0.38 -2.20; O -2.81 0.85 -0.39; Zn 2.48 -1.21 -1.19; O 1.33 -2.66 -0.68; O -0.46 1.79 -2.57; In -1.98 2.19 1.23; O 0.73 -2.12 2.29; O -1.62 -1.09 -2.64; In 0.09 -0.18 -3.28; O -0.68 3.23 -0.14; O -1.61 -2.91 -0.33; Zn -0.70 -3.06 1.39; O 1.96 2.78 0.72; O 3.13 -1.37 0.74", "its_own_atoms'_wavenumbers_cm⁻¹": [282, 210, 181], "formation_energy_eV": {"r²SCAN": -0.65, "HSE06": -0.62, "DD-PBE0": -0.97, "HISS": -1.31, "HSE06, relaxed": -0.65}, "of_which_the_images'_correction_in_r²SCAN_eV": 0.07, "to_add_for_a_free_energy_eV": {"against": "1 bar of Cl₂"}}], "notes": ["At charge −1, the film doesn't go back once the defect is undone, but in r²SCAN stays 0.06 eV over where it began."], "note_on_the_runs": "A run of rough relaxations has up to four, with the time of all and the steps of the longest.", "run_times": ["rough r²SCAN relaxations of a search, in our DFT code, 17 runs (168 to 169 atoms): 91 to 907 s each on 4 vCPUs (AMD EPYC, Intel Xeon).", "relaxations with a learned potential, and not DFT (169 atoms): 7 s on one shared H100.", "r²SCAN relaxation and single point, in our DFT code, 3 runs (168 to 169 atoms): 282 to 393 s each on 8 vCPUs (AMD EPYC 9755, Intel Xeon).", "single points in HSE06, DD-PBE0, HISS, with the search for lower states, in our DFT code (169 atoms): 40 s on one H100.", "HSE06 relaxation and single point, in our DFT code (169 atoms): 29 s on one H100.", "r²SCAN force constants by finite differences, in our DFT code, 2 runs (168 to 169 atoms): 277 to 409 s each on 8 vCPUs (AMD EPYC 9755, Intel Xeon).", "the molecule Cl₂ in each method, with its modes, in our DFT code (2 atoms): 215 s on 8 vCPUs (AMD EPYC 9755).", "rough r²SCAN relaxations of a search, in our DFT code (168 atoms): 31 s on 8 vCPUs (AMD EPYC).", "single points in HSE06, DD-PBE0, HISS, with the search for lower states, in our DFT code (168 atoms): 52 s on one H200.", "HSE06 relaxation and single point, in our DFT code (168 atoms): 25 s on one H200.", "single points in r²SCAN, HSE06, DD-PBE0, HISS, with the search for lower states, in our DFT code (168 atoms): 128 s on one H200.", "single points in HSE06, with the search for lower states, in our DFT code (168 atoms): 43 s on one H200."]}